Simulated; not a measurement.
{"formula": "Sc8Ni2Au", "space_group": "C2/m", "property": "relaxed structure and formation energy", "method": {"name": "r²SCAN", "program": "dft", "known_error": "On alloys and other crystals with few anions or none in our tests, it missed measured formation enthalpies by 0.05 eV per atom and volumes by 1.5% on average. Its competing phases and elements may have used any of our builds. Put on one zero, their energies agreed within 0.13 meV per atom in nine of ten, but about one magnetic run in fifty ended in another state."}, "notes": ["A learned potential took the relaxation's first steps, and DFT finished it. No distortion of lower symmetry was looked for, except any that an order of spins or orbitals brings, so the crystal may be unstable against one.", "The values with spin–orbit coupling rest on a further run, with no atom moved and the spins started along c. All the others leave it out.", "The hull is built from a list of measured and predicted phases of these elements, in the same method. Most of those were relaxed by a learned potential and then loosely by DFT, which in a few left the potential's cell as it was.", "In our tests the cohesive energies of 22 transition metals missed by 0.4 eV per atom on average, and a compound carries its elements' errors in proportion.", "The states at the Fermi level are averaged over about 0.1 eV.", "A label such as Sc1 counts that element's sites, in the structure's order.", "The formation energy is relative to hcp Sc (ferromagnetic in r²SCAN, unlike the real metal; the moments lower that metal by about 40 meV per Sc atom), ferromagnetic fcc Ni and fcc Au.", "Our list of phases has no other structure of this formula, so none was compared.", "r²SCAN can give a metal moments that are too large, or that the real one lacks, and can choose the wrong order."], "structure": {"cell": {"a": 16.517, "b": 3.362, "c": 8.415, "beta": 101.8}, "sites": [["Sc", "4i", 0.1581, 0, 0.5026], ["Sc", "4i", 0.1818, 0, 0.8811], ["Sc", "4i", 0.3705, 0, 0.8352], ["Sc", "4i", 0.4697, 0, 0.3011], ["Ni", "4i", 0.2534, 0, 0.2791], ["Au", "2a", 0, 0, 0]], "relaxed_in": "r²SCAN", "before_relaxation": {"source": "a calculated one from the Alexandria database", "space_group": "C2/m", "cell": {"a": 16.68, "b": 3.38, "c": 8.393, "beta": 102.85}, "sites": [["Sc", "4i", 0.1533, 0, 0.4996], ["Sc", "4i", 0.1845, 0, 0.8793], ["Sc", "4i", 0.3697, 0, 0.8361], ["Sc", "4i", 0.4705, 0, 0.2984], ["Ni", "4i", 0.2526, 0, 0.2862], ["Au", "2a", 0, 0, 0]]}}, "values": {"formation_energy_eV_per_atom": -0.285, "energy_above_hull_meV_per_atom": 97, "cohesive_energy_eV_per_atom": 4.37, "band_gap_eV": 0.0, "states_at_fermi_level_per_eV_per_atom": 0.77, "unenhanced_sommerfeld_coefficient_mJ_per_K2_per_mol_of_atoms": 1.81, "density_g_per_cm3": 4.89, "volume_Å3_per_atom": 20.79, "magnetic_order": "antiferromagnetic", "kind_of_order_is_decided_in_this_method": true, "net_moment_μB_per_formula_unit": 0.0, "formation_energy_with_spin_orbit_eV_per_atom": -0.293, "band_gap_with_spin_orbit_eV": 0.0, "states_at_fermi_level_with_spin_orbit_per_eV_per_atom": 0.77, "dimensions_of_bonding": 3, "is_polar": false, "nearest_neighbours_Å": {"Sc–Ni": 2.53, "Sc–Au": 2.85, "Sc–Sc": 3.09}, "neighbours": {"Sc1": "3 Ni at 2.69 Å and 11 Sc at 3.13 to 3.64 Å", "Sc2": "2 Ni at 2.53 Å (83° apart), 10 Sc at 3.13 to 3.36 Å and 1 Au at 3.35 Å [1 more Ni at 3.32 Å]", "Sc3": "2 Ni at 2.67 Å, 2 Au at 2.85 Å and 8 Sc at 3.09 to 3.36 Å [distorted cuboctahedron]", "Sc4": "10 Sc at 3.09 to 3.64 Å, 2 Au at 3.16 Å and 1 Ni at 3.54 Å", "Ni": "7 Sc (2 at 2.53, 2 at 2.67 and 3 at 2.69 Å)", "Au": "10 Sc (4 at 2.85, 4 at 3.16 and 2 at 3.35 Å) and 2 Au at 3.36 Å [cuboctahedron]"}, "shortest_distances_of_other_pairs_Å": {"Ni–Ni": 3.36}, "lowest_mixture_of_other_formulas": [{"formula": "Sc3Ni", "space_group": "Pnma", "share_of_atoms": 0.727, "formation_energy_eV_per_atom": -0.257, "structure_is_by_analogy": true}, {"formula": "Sc2Au", "space_group": "Pnma", "share_of_atoms": 0.273, "formation_energy_eV_per_atom": -0.715, "structure_is_from": "the Materials Project"}], "energy_above_that_mixture_meV_per_atom": 97}, "run_times": {"relaxation_and_ground_state": ["The learned potential PET-OMat, first guess at the structure, which DFT may not use (11 atoms): 10 s on 4 vCPUs (AMD EPYC).", "r²SCAN single point, 2 runs (11 atoms): 18 s (150 k-points, light settings) and 33 s (60 k-points, spin-polarised) on 4 vCPUs (Intel Xeon).", "r²SCAN single point, 29 runs (spin-polarised): from 12 s (11 atoms, 150 k-points, light settings) to 2.5 min (22 atoms, 96 k-points, light settings) on 16 vCPUs, summing to 29 min.", "r²SCAN relaxation, 2 runs (11 atoms, 192 k-points, spin-polarised): 33 s (4 steps) and 1.9 min (7 steps) on 16 vCPUs.", "r²SCAN single point with band energies (11 atoms, 450 k-points, bands at 320 k-points, spin-polarised): 3.0 min on 16 vCPUs (Intel Xeon).", "r²SCAN single point with density of states (11 atoms, 96 k-points, 768-point k-mesh for the density of states, spin-polarised): 72 s on 16 vCPUs (Intel Xeon).", "r²SCAN+SOC single point with density of states (11 atoms, 96 k-points, 768-point k-mesh for the density of states): 5.2 min on 16 vCPUs (Intel Xeon).", "Together these used 11 vCPU-hours."]}}